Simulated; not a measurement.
{"formula": "C8H12O4S", "space_group": "P2_1", "property": "spin–orbit splittings at the band edges", "method": {"name": "r²SCAN with spin–orbit coupling", "program": "dft", "known_error": "In our tests on 11 semiconductors with no atom heavier than tellurium, r²SCAN's split-off energies were typically 5% under the measured ones (in Carrier and Wei, arXiv:cond-mat/0403409), while its gaps are usually too narrow, and its spin splittings have had only one test against measurement (Sakano et al., arXiv:1205.3005)."}, "notes": ["The bands, and so the gap, were made self-consistent with spin–orbit coupling, with no atom moved.", "Coordinates of k are in the reciprocal axes of the conventional cell.", "The remaining notes are on the crystal's structure and ground state.", "In a crystal of molecules, the gap in r²SCAN+rVV10 was typically 35 to 45% narrower than by G₀W₀ in our tests."], "structure": {"cell": {"a": 6.436, "b": 9.194, "c": 7.746, "beta": 105.57}, "sites": [["C", "2a", 0.0737, 0.003, 0.1495], ["C", "2a", 0.0924, 0.9002, 0.0004], ["C", "2a", 0.0992, 0.9248, 0.3297], ["C", "2a", 0.2549, 0.2215, 0.4634], ["C", "2a", 0.3522, 0.1036, 0.3726], ["C", "2a", 0.3904, 0, 0.8688], ["C", "2a", 0.4079, 0.6207, 0.5995], ["C", "2a", 0.458, 0.8862, 0.0128], ["H", "2a", 0.0211, 0.4615, 0.6038], ["H", "2a", 0.0394, 0.3217, 0.0289], ["H", "2a", 0.0809, 0.5599, 0.8945], ["H", "2a", 0.0889, 0.8069, 0.3159], ["H", "2a", 0.0814, 0.2057, 0.4399], ["H", "2a", 0.2807, 0.3273, 0.4091], ["H", "2a", 0.3309, 0.2239, 0.6074], ["H", "2a", 0.326, 0.6153, 0.4566], ["H", "2a", 0.3489, 0.5338, 0.6693], ["H", "2a", 0.3719, 0.7264, 0.6487], ["H", "2a", 0.4578, 0.9733, 0.7575], ["H", "2a", 0.4498, 0.1059, 0.9234], ["O", "2a", 0.2489, 0.1033, 0.1834], ["O", "2a", 0.2917, 0.822, 0.0587], ["O", "2a", 0.3113, 0.9624, 0.431], ["O", "2a", 0.3588, 0.3489, 0.9187], ["S", "2a", 0.1003, -0.006, 0.7939]], "relaxed_in": "r²SCAN+rVV10", "starting_structure": "a measured one from the Crystallography Open Database"}, "values": {"r²SCAN_gap_without_the_coupling_eV": 4.19, "r²SCAN_gap_with_the_coupling_eV": 4.19, "valence_top_at": "zone-boundary point k = (0, 0, 0.5)", "conduction_bottom_at": "zone-boundary point k = (0.5, 0, −0.5)", "valence_spin_splitting_meV": 0, "valence_spin_splitting_coefficient_α_eV_Å": "under 0.05", "conduction_spin_splitting_meV": 0, "conduction_spin_splitting_coefficient_α_eV_Å": "under 0.05"}, "ground_state": {"method": "r²SCAN+rVV10", "program": "dft", "energy_above_hull_meV_per_atom": 197, "magnetic_order": "none"}, "notes_on_the_results": {"notes": ["Without the coupling, neither edge is a threefold level that lies clear of the other bands, so no split-off energy is given.", "Spins at the valence edge: the band's two branches lie within 1 meV of each other. Near the zone-boundary point k = (0, 0, 0.5) they have no splitting that is linear in k, or one with a coefficient under 0.05 eV Å.", "Spins at the conduction edge: the band's two branches lie within 1 meV of each other. Near the zone-boundary point k = (0.5, 0, −0.5) they have no splitting that is linear in k, or one with a coefficient under 0.05 eV Å.", "The remaining notes are on the crystal's structure and ground state.", "Its volume ends 6% smaller than in the measured structure from which it began. The calculation leaves out thermal and zero-point expansion."]}, "run_times": {"this_property": ["r²SCAN single point, 2 runs (50 atoms): 6 s (24 k-points) and 16 s (80 k-points) on 16 vCPUs (AMD EPYC).", "r²SCAN single point with band energies, 2 runs (50 atoms, 24 k-points): 14 s (bands at 21 k-points) and 24 s (bands at 79 k-points) on 16 vCPUs (AMD EPYC).", "r²SCAN+SOC single point with band energies (50 atoms, 24 k-points, with a search for the band edges over many further k-points): 86 s on 16 vCPUs (AMD EPYC).", "Together these used 39 vCPU-minutes."]}}